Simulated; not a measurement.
{"formula": "Sn2AsSe", "space_group": "I4_1/amd", "property": "band gap", "method": {"name": "HSE06, without phonons or spin–orbit coupling, but for the values that name the coupling", "program": "dft", "known_error": "In our tests HSE06 closed several narrow gaps, of up to 0.3 eV, and an optical one of 0.75 eV. A zero can also be false where the real crystal has a lower symmetry."}, "notes": ["The calculation keeps the crystal's symmetry, so it could miss a gap that needs orbitals or charges to order, or atoms to pair."], "values": {"band_gap_eV": 0.0, "band_gap_with_spin_orbit_eV": 0.0}, "structure": {"origin_choice": 2, "cell": {"a": 5.792, "c": 11.935}, "sites": [["Sn", "8e", 0, 0.25, 0.1142], ["As", "4a", 0, 0.75, 0.125], ["Se", "4b", 0, 0.25, 0.375]], "relaxed_in": "r²SCAN+rVV10", "starting_structure": "a calculated one from the Alexandria database"}, "ground_state": {"method": "r²SCAN+rVV10", "program": "dft", "energy_above_hull_meV_per_atom": 49, "band_gap_eV": 0.0, "band_gap_with_spin_orbit_eV": 0.0, "magnetic_order": "none"}, "notes_on_the_results": {"notes": ["When HSE06 is made self-consistent with spin–orbit coupling, there is still no gap."]}, "run_times": {"this_property": ["HSE06 single point with band energies (8 atoms, 75 k-points, bands at 8 k-points): 23 s on 16 vCPUs (AMD EPYC).", "r²SCAN+SOC single point with band energies (8 atoms, 147 k-points, with a search for the band edges over many further k-points): 36 s on 16 vCPUs (AMD EPYC).", "HSE06+SOC single point with band energies (8 atoms, 75 k-points, bands at 4 k-points): 81 s on 32 vCPUs (AMD EPYC).", "r²SCAN single point, 2 runs (8 atoms): 7 s (75 k-points) and 12 s (432 k-points) on 4 vCPUs (AMD EPYC).", "r²SCAN single point with band energies (8 atoms, 245 k-points, bands at 105 k-points): 18 s on 4 vCPUs (AMD EPYC).", "Together these used 61 vCPU-minutes."]}}